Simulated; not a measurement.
{"formula": "Ti6FeCo", "space_group": "Amm2", "property": "altermagnetism and spin splitting", "method": {"name": "r²SCAN", "program": "dft", "known_error": "Its classing of a given order agreed with a second analysis for all 137 antiferromagnets in our tests, so it is as sure as the calculated order and structure."}, "notes": ["The remaining notes are on the crystal's structure and ground state.", "r²SCAN puts the magnetic metals Cr, Fe and Co too low in energy beside many of their compounds, so one that has been made can seem unstable, most of all where that element is among its competing phases.", "r²SCAN can give a metal moments that are too large, or that the real one lacks, and can choose the wrong order."], "values": {"is_altermagnet": false, "largest_spin_moment_within_a_sphere_μB": 1.34}, "structure": {"cell": {"a": 8.228, "b": 2.974, "c": 10.159}, "sites": [["Ti", "2a", 0, 0, 0], ["Ti", "2b", 0.5, 0, 0.1336], ["Ti", "4c", 0.1927, 0, 0.6992], ["Ti", "4c", 0.3069, 0, 0.4336], ["Fe", "2a", 0, 0, 0.3042], ["Co", "2b", 0.5, 0, 0.8318]], "relaxed_in": "r²SCAN", "starting_structure": "a calculated one from the Open Quantum Materials Database"}, "ground_state": {"method": "r²SCAN", "program": "dft", "energy_above_hull_meV_per_atom": 90, "magnetic_order": "antiferromagnetic"}, "notes_on_the_results": {"notes": ["In the calculated order, spins are parallel out to 2.97 Å, and opposed in all of the Co–Fe pairs at 4.38 Å and in all of the Co–Co pairs at 5.29 Å. The real crystal's pattern can be another.", "It isn't an altermagnet, since a translation takes one spin's atoms to the other's, which makes the two spins' bands the same at every k-point. None of the orders that were searched is one."]}}